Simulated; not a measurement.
{"formula": "C12H8FeN2", "space_group": "P2_1/m", "property": "refractive index and optical absorption", "method": {"name": "r²SCAN+rVV10 by independent particles, moved to HSE06's gap, without excitons, local fields, phonons or spin–orbit coupling", "program": "dft"}, "notes": ["The onsets rest on HSE06's gap, which is too narrow in such crystals, and leave out excitons, which lower a real edge and so take back much of that error, or reverse it. In our two tests, that gap lay 0.3 and 0.4 eV above the measured edge of absorption.", "Coordinates of k are in the reciprocal axes of the conventional cell.", "The remaining notes are on the crystal's structure and ground state.", "In a crystal of molecules, the gap in r²SCAN+rVV10 was typically 35 to 45% narrower than by G₀W₀ in our tests."], "caution": "Some of these results are doubtful; see the notes after them.", "values": {"refractive_index_at_long_wavelengths": 1.83, "electronic_permittivity": 3.35, "refractive_index_at_589_nm": 1.87, "refractive_index_at_589_nm_by_polarisation": {"along b": 1.81, "at 56° from c": 1.84, "at 34° from a": 1.95}, "birefringence_at_long_wavelengths": 0.113, "birefringence_at_589_nm": 0.138, "abbe_number": 30, "onset_of_direct_absorption_at_1_per_μm_eV": 4.43, "onset_above_band_gap_eV": 0.05, "onset_of_direct_absorption_at_10_per_μm_eV": 4.72, "direct_absorption_at_589_nm_per_μm": 0, "efficiency_of_an_ideal_solar_cell_0.5_μm_thick_by_direct_absorption_percent": 0.0}, "structure": {"cell": {"a": 6.424, "b": 11.262, "c": 6.733, "beta": 111.77}, "sites": [["N", "4f", 0.0551, 0.0511, 0.2562], ["H", "2e", 0.8653, 0.25, 0.96], ["H", "2e", 0.9394, 0.25, 0.4467], ["H", "4f", 0.1758, 0.1294, 0.7901], ["H", "4f", 0.3175, 0.5566, 0.611], ["H", "4f", 0.3947, 0.557, 0.1013], ["Fe", "2e", 0.5165, 0.25, 0.1125], ["C", "2e", 0.6852, 0.25, 0.9097], ["C", "2e", 0.7618, 0.25, 0.412], ["C", "4f", 0.2093, 0.112, 0.2863], ["C", "4f", 0.3195, 0.1866, 0.8189], ["C", "4f", 0.3743, 0.6472, 0.6209], ["C", "4f", 0.3984, 0.1853, 0.3278], ["C", "4f", 0.454, 0.6476, 0.1243]], "relaxed_in": "r²SCAN+rVV10", "starting_structure": "a measured one from the Crystallography Open Database"}, "ground_state": {"method": "r²SCAN+rVV10", "program": "dft", "energy_above_hull_meV_per_atom": 291, "magnetic_order": "none"}, "notes_on_the_results": {"notes": ["The shift to HSE06's gap, of 1.57 eV, is probably set by d or f levels. It would then be false for the other transitions, and this spectrum far from the real one.", "Every transition is moved up by 1.57 eV, which makes the least direct gap 4.37 eV, as in HSE06. That is also its band gap.", "The transition across r²SCAN+rVV10's least direct gap, at a point near k = (0.27, 0, −0.51), is weak: its Kane energy 2|p|²/m is 0.01 eV, as a mean over polarisations. That is summed over the 2 transitions within about 0.03 eV of the lowest. The first transition at that point whose mean Kane energy is 1 eV or more lies 1.55 eV higher.", "Some polarisation reaches 1 per μm at 4.38 eV, and at 4.91 eV all of them do, a spread of 0.53 eV. The first polarisation lies along b and the last at 49° from a, 90° apart.", "Up to 11 eV, the mean ε₂, smoothed by 0.1 eV, has 8 peaks, of which the lowest in energy and the most prominent are 0.89 at 4.7 eV, 4.7 at 6.7 eV, 3.2 at 8.2 eV and 5.4 at 9.6 eV.", "If this gap lies between the filled and the empty d levels of Fe, HSE06 may overstate it, since in pyrite it sets such levels over 1 eV farther apart than GW does (Zhang and Jiang, 2021, Front. Chem. 9, 747972). The onsets would then be too high, and the index too low."], "on_the_method": {"known_error": "In our test on pyrite, in which so large a shift was set by d levels, this method put the edge of absorption over 1 eV too high."}}, "run_times": {"this_property": ["HSE06 single point with band energies (46 atoms, 18 k-points, bands at 7 k-points): 32 s on 16 vCPUs (Intel Xeon).", "r²SCAN+rVV10 single point with independent-particle optics (46 atoms, 48 k-points, 203 bands, k·p interpolation between the k-points): 2.2 min on 16 vCPUs (Intel Xeon).", "r²SCAN+rVV10 single point with independent-particle optics (46 atoms, 48 k-points, 1 k-point for the optics, 75 empty bands): 27 s on 16 vCPUs (Intel Xeon).", "Together these used 50 vCPU-minutes."]}}